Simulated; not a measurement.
{"series": "Si on N's site in cubic BN, at each charge, as a scatterer of heat", "what_changes": "the charge", "about": "These values are gathered from the members' own records, and the series may have further members that aren't given here. A pair of members is compared in the methods that have both. The methods disagree on it if two put it in opposite orders, each by more than any stated margin, and it's otherwise too close to tell if one is within that margin. Signs are counted likewise. A percentage is null where the mean size is within the margin. Agreement between methods doesn't show that they're right.", "quantities": [{"quantity": "the thermal resistivity that 1e20 defects per cm³ add at 300 K, in m K/kW", "methods_and_checks": ["Each value is from VASP's force constants in that method, our T-matrix for one defect, and phono3py's Boltzmann equation, with our own sum over the three lowest branches. HSE06 and PBEsol take part of their force constants from r²SCAN, so the three aren't independent. Scattering by free carriers is left out, and for dopants that give them the measured added resistivity is typically four times r²SCAN's. For other impurities r²SCAN's is typically off by a factor of 1.6, either way. Both missed our pass mark of 1.5. Defects nearly always lower the conductivity, so the tally of signs says little here."], "members": [{"member": "a charge of +2", "r²SCAN": 1.35, "HSE06": 1.27, "PBEsol": 1.32}, {"member": "a charge of −1", "r²SCAN": 0.93, "HSE06": 0.885, "PBEsol": 0.961}], "agreement": {"all methods": {"on_each_member's_sign": {"agree": 2, "disagree": 0}, "on_each_pair's_order": {"agree": 1, "disagree": 0}}, "HSE06 against r²SCAN": {"on_each_member's_sign": {"agree": 2, "disagree": 0}, "on_each_pair's_order": {"agree": 1, "disagree": 0}, "mean_difference": -0.0625, "mean_absolute_difference_as_percent_of_the_mean_size": 5.5, "mean_absolute_difference_in_changes_between_members_as_percent_of_their_mean_size": 8.3}, "PBEsol against r²SCAN": {"on_each_member's_sign": {"agree": 2, "disagree": 0}, "on_each_pair's_order": {"agree": 1, "disagree": 0}, "mean_difference": 0.0005, "mean_absolute_difference_as_percent_of_the_mean_size": 2.7, "mean_absolute_difference_in_changes_between_members_as_percent_of_their_mean_size": 14.5}}}, {"quantity": "the fall in the conductivity, as a mean over directions, at 300 K with 1e20 defects per cm³, in per cent", "methods_and_checks": ["Each value is from VASP's force constants in that method, our T-matrix for one defect, and phono3py's Boltzmann equation, with our own sum over the three lowest branches. HSE06 and PBEsol take part of their force constants from r²SCAN, so the three aren't independent. Scattering by free carriers is left out, and for dopants that give them the measured added resistivity is typically four times r²SCAN's. For other impurities r²SCAN's is typically off by a factor of 1.6, either way. Both missed our pass mark of 1.5. Defects nearly always lower the conductivity, so the tally of signs says little here."], "members": [{"member": "a charge of +2", "r²SCAN": 51.6, "HSE06": 52.7, "PBEsol": 52.8}, {"member": "a charge of −1", "r²SCAN": 42.3, "HSE06": 43.7, "PBEsol": 44.8}], "agreement": {"margin": 1.0, "all methods": {"on_each_member's_sign": {"agree": 2, "disagree": 0}, "on_each_pair's_order": {"agree": 1, "disagree": 0}}, "HSE06 against r²SCAN": {"on_each_member's_sign": {"agree": 2, "disagree": 0}, "on_each_pair's_order": {"agree": 1, "disagree": 0}, "mean_difference": 1.25, "mean_absolute_difference_as_percent_of_the_mean_size": 2.7, "mean_absolute_difference_in_changes_between_members_as_percent_of_their_mean_size": 3.2}, "PBEsol against r²SCAN": {"on_each_member's_sign": {"agree": 2, "disagree": 0}, "on_each_pair's_order": {"agree": 1, "disagree": 0}, "mean_difference": 1.85, "mean_absolute_difference_as_percent_of_the_mean_size": 3.9, "mean_absolute_difference_in_changes_between_members_as_percent_of_their_mean_size": 14.0}}}, {"quantity": "the guest's mean stiffness against being moved alone, as a change in per cent from that of the atom that it replaces", "methods_and_checks": ["Each value is from VASP's force constants in that method, our T-matrix for one defect, and phono3py's Boltzmann equation, with our own sum over the three lowest branches. HSE06 and PBEsol take part of their force constants from r²SCAN, so the three aren't independent. Scattering by free carriers is left out, and for dopants that give them the measured added resistivity is typically four times r²SCAN's. For other impurities r²SCAN's is typically off by a factor of 1.6, either way. Both missed our pass mark of 1.5."], "members": [{"member": "a charge of +2", "r²SCAN": -29.0, "HSE06": -31.0, "PBEsol": -28.0}, {"member": "a charge of −1", "r²SCAN": 27.0, "HSE06": 22.0, "PBEsol": 22.0}], "agreement": {"margin": 2.0, "all methods": {"on_each_member's_sign": {"agree": 2, "disagree": 0}, "on_each_pair's_order": {"agree": 1, "disagree": 0}}, "HSE06 against r²SCAN": {"on_each_member's_sign": {"agree": 2, "disagree": 0}, "on_each_pair's_order": {"agree": 1, "disagree": 0}, "mean_difference": -3.5, "mean_absolute_difference_as_percent_of_the_mean_size": 12.5, "mean_absolute_difference_in_changes_between_members_as_percent_of_their_mean_size": 5.4}, "PBEsol against r²SCAN": {"on_each_member's_sign": {"agree": 2, "disagree": 0}, "on_each_pair's_order": {"agree": 1, "disagree": 0}, "mean_difference": -2.0, "mean_absolute_difference_as_percent_of_the_mean_size": 10.7, "mean_absolute_difference_in_changes_between_members_as_percent_of_their_mean_size": 10.7}}}]}